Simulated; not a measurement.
{"formula": "La3Ir3O11", "space_group": "Pn-3", "property": "pair of antisites", "of": {"defect": "Ir and La on each other's sites", "charge": 0}, "method": {"name": "r²SCAN supercell, relaxed in a fixed cell", "program": "dft", "known_error": "It wasn't checked against measurement; in our tests larger cells changed it by up to 0.52 eV, and may change it by more where the two atoms aren't neighbours or leave their sites."}, "notes": ["Those differ slightly, which adds to the error of any difference between the runs, and can by itself fail a check.", "Two nearby atoms of unlike elements, from among Ir and La, were exchanged in a ferrimagnetic supercell of 68 atoms that repeats every 9.5 Å, and all atoms were relaxed in the fixed cell.", "An element's sites are numbered in the order in which the structure lists them.", "The values leave out spin–orbit coupling.", "The remaining notes are on the crystal's structure and ground state.", "Without a U, r²SCAN can turn an insulating oxide or halide with moments into a metal.", "The magnetic orders were compared without spin–orbit coupling, which is strong on Ir, and can change which is lowest.", "r²SCAN can give a metal moments that are too large, or that the real one lacks, and can choose the wrong order."], "caution": "The crystal's structure or ground state is in some doubt; see the notes after the results.", "structure": {"origin_choice": 2, "cell": {"a": 9.501}, "sites": [["La", "4b", 0, 0, 0], ["La", "8e", 0.3863, 0.3863, 0.3863], ["Ir", "12g", 0.0926, 0.75, 0.25], ["O", "8e", 0.1444, 0.1444, 0.1444], ["O", "12f", 0.614, 0.25, 0.25], ["O", "24h", 0.042, 0.0852, 0.747]], "relaxed_in": "r²SCAN", "starting_structure": "a measured one from the Crystallography Open Database"}, "values": {"energy_to_exchange_two_nearby_atoms_eV": 4.61}, "ground_state": {"method": "r²SCAN", "program": "dft", "energy_above_hull_meV_per_atom": 0, "magnetic_order": "ferrimagnetic", "kind_of_order_is_decided_in_this_method": false}, "notes_on_the_results": {"notes": ["The cheapest pair is Ir–La1 (3.47 Å), whose exchange takes 4.61 eV.", "The mean distance to the atoms that were nearest to each site goes from 1.99 to 2.35 Å with La on Ir's site (6 O, which end at 2.26 to 2.41 Å) and from 2.52 to 2.32 Å with Ir on La1's site (8 O, which end at 1.98 to 3.14 Å). Those atoms are each site's nearest before the swap, and needn't be so afterwards. The distances that shorten by 0.4 Å or more, to under 3.6 Å, are 3 Ir–O from 2.57 to 2.03 Å, 2 La–O from 3.50 to 2.71 Å, 1 Ir–O from 2.57 to 2.11 Å, 2 La–O from 3.50 to 2.88 Å, 1 La–O from 3.50 to 3.07 Å, 1 Ir–O from 4.05 to 3.38 Å and 10 more, which may include new bonds. In all, 4 O move by 0.6 to 0.8 Å.", "The exchanged atoms' moments: Ir −0.3 μB, against +0.4 on its own site. Each is counted in a sphere whose size follows the atom's shortest bond, so part of a change can come from that. It changes the crystal's net moment by −1.43 μB.", "A learned potential (PET-OMat) gave DFT its first guesses, and found no other low minimum by pushing the atoms around this pair, leaving aside any in which it goes back. Also relaxed: another Ir–La1 (3.47 Å), 0.01 eV higher; Ir–La2 (4.18 Å), 0.27 eV higher; another Ir–La2 (4.18 Å), 0.27 eV higher; Ir–La2 (3.70 Å), 0.65 eV higher. Part of that comparison is only on the relaxation's coarser k-points. The calculation didn't finish for another Ir–La2 (3.70 Å), which might be lower.", "The remaining notes are on the crystal's structure and ground state.", "The magnetic order is undecided, since the lowest states are too close to rank with confidence.", "Spin–orbit coupling takes the ground state's largest spin moment from 0.44 to 0.14 μB."]}, "run_times": {"this_property": ["The learned potential PET-OMat, relaxations of a supercell with an antisite pair (68 atoms, 6 defect positions): 89 s on 16 vCPUs (AMD EPYC).", "r²SCAN relaxation in a fixed cell (68 atoms, 3×3×3 k-mesh, spin-polarised, 8 steps): 43 min on 16 vCPUs (AMD EPYC).", "r²SCAN relaxation in a fixed cell, 4 runs (68 atoms, 3×3×3 k-mesh, spin-polarised): from 96 min (8 steps) to 4.8 h (26 steps) on 32 vCPUs (AMD EPYC), summing to 10 h.", "r²SCAN single point, 10 runs (68 atoms, spin-polarised): from 44 s to 4.3 min (both of those: 3×3×3 k-mesh) on 16 vCPUs (AMD EPYC), summing to 27 min.", "r²SCAN single point, with its SCF unconverged, 2 runs (68 atoms, 3×3×3 k-mesh, spin-polarised): 17 to 20 min each on 16 vCPUs (AMD EPYC).", "r²SCAN single point, 2 runs (68 atoms, 3×3×3 k-mesh, spin-polarised): 18 to 19 min each on 32 vCPUs (AMD EPYC).", "r²SCAN relaxation in a fixed cell, with its SCF unconverged, 5 runs (68 atoms, 3×3×3 k-mesh, spin-polarised): from 22 min to 2.2 h (20 steps) on 16 vCPUs (AMD EPYC), summing to 4.6 h.", "r²SCAN relaxation in a fixed cell, unfinished (68 atoms, 3×3×3 k-mesh, spin-polarised): 5.0 h on 32 vCPUs (AMD EPYC).", "r²SCAN single point, 2 runs (68 atoms, 250 k-points, spin-polarised): 10 to 11 min each on 32 vCPUs (AMD EPYC).", "r²SCAN relaxation in a fixed cell (68 atoms, 3×3×3 k-mesh, spin-polarised, 7 steps): 3.5 min on 16 vCPUs (AMD EPYC).", "Together these used 621 vCPU-hours.", "Its runs, timed or not, include those on the perfect crystal."]}}